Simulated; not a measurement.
{"formula": "MgFeO3", "space_group": "R-3", "property": "effective masses", "method": {"name": "r²SCAN+U without spin–orbit coupling or phonons, as the bare bands' conductivity masses, averaged over each edge's carriers at 300 K", "program": "The DFT code and BoltzTraP2 26.3.1"}, "notes": ["A carrier's mass is the harmonic mean over directions.", "The distance to the next band is the least at one k-point, among the states within 0.1 eV of the edge.", "The moments are held in their order, which a real crystal may have lost at 300 K. Another order, even of nearly the same energy, can halve or double a heavy mass.", "Values are capped at 50 mₑ. A heavier mass is only rough, and the interpolation's noise can make it far too light.", "The magnetic cell is 4 times as large as the crystal's primitive cell. That folds the bands, so the next band can be the same one, brought from another wavevector.", "These masses can depend strongly on the U, and with the same U two codes differed by a quarter in one of our tests. Real carriers in such a crystal may hop as small polarons, which are left out.", "The remaining notes are on the crystal's structure and ground state.", "In our tests on oxides, the gap in r²SCAN with a U missed measured ones by 0.5 eV on average, and was about as often too wide as too narrow.", "r²SCAN+U can choose the wrong magnetic order, or give one to a crystal that really has none."], "caution": "Some of these results are doubtful; see the notes after them.", "structure": {"cell": {"a": 5.021, "c": 13.714}, "sites": [["Mg", "6c", 0, 0, 0.142], ["Fe", "6c", 0, 0, 0.3482], ["O", "18f", 0.0202, 0.3753, 0.921]], "relaxed_in": "r²SCAN+U (U = 2.5 eV on Fe)", "starting_structure": "a calculated one from the Open Quantum Materials Database"}, "values": {"electron_mass_mₑ": 8.2, "electron_masses_by_direction_mₑ": {"in the ab plane": 5.5, "along c": "over 50"}, "electron_density_of_states_mass_mₑ": 14, "effective_density_of_conduction_states_at_300_K_per_cm3": 1.3e+21, "distance_to_the_next_conduction_band_of_its_spin_eV": 0.0, "hole_mass_mₑ": 12, "hole_masses_by_direction_mₑ": {"in the ab plane": 8.1, "along c": "over 50"}, "hole_density_of_states_mass_mₑ": 14, "effective_density_of_valence_states_at_300_K_per_cm3": 1.4e+21, "distance_to_the_next_valence_band_of_its_spin_eV": 0.0}, "ground_state": {"method": "r²SCAN+U", "program": "dft", "energy_above_hull_meV_per_atom": 105, "magnetic_order": "antiferromagnetic"}, "notes_on_the_results": {"notes": ["Electrons: 5.51 mₑ in the ab plane and 610 along c, with a harmonic mean of 8.23. Their density-of-states mass, with all bands and valleys, is 14.2 mₑ. At the edge's own wavevector, the next band of its spin lies 0.12 eV higher. Among the states within 0.1 eV of the edge, that vertical distance falls to zero.", "Holes: 8.13 mₑ in the ab plane and 790 along c, with a harmonic mean of 12.1. Their density-of-states mass, with all bands and valleys, is 14.4 mₑ. At the edge's own wavevector, the next band of its spin lies 0.20 eV lower. Among the states within 0.1 eV of the edge, that vertical distance falls to zero.", "The gap of these bands, 0.66 eV, is well under HSE06's, 1.69, but HSE06 can overstate the gaps of such compounds, so either may be the nearer.", "The remaining notes are on the crystal's structure and ground state.", "Another structure of this formula, one from the Materials Project in space group P-1, lies 10 meV per atom below the crystal.", "In its magnetic order, a distortion shifts atoms by up to 0.07 Å, which is averaged out in the structure that is given."], "on_the_method": {"known_error": "We have no test on magnets or on bands as narrow as its electrons' and holes', whose masses depend strongly on the functional and the U, and whose real carriers often hop as small polarons."}}, "run_times": {"this_property": ["r²SCAN+U single point with band energies, 5 runs (40 atoms, 256 k-points, spin-polarised): from 33 s (bands at 2 k-points) to 2.8 min (bands at 320 k-points) on 16 vCPUs (AMD EPYC), summing to 8.1 min.", "BoltzTraP2, band interpolation and Boltzmann transport (40 atoms, 16 bands, 174 irreducible k-points): 7 s on 4 vCPUs (AMD EPYC).", "Together these used 2.2 vCPU-hours."]}}